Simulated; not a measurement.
{"formula": "C6H5Cl2N", "space_group": "P2_1/c", "property": "band gap", "method": {"name": "HSE06, without phonons or spin–orbit coupling, but for the values that name the coupling", "program": "dft", "known_error": "In our tests on crystals of molecules or rare-gas atoms, HSE06's gap was 2 to 4.6 eV narrower than our G₀W₀'s and 3.8 narrower than one measured band gap, though 0.3 above one edge of absorption."}, "notes": ["HSE06's band edges were sought on its k-mesh, at points where the ground state's bands lie at or near their edges, and where its own levels pointed to a narrower gap. So a place that symmetry doesn't fix is usually taken from those bands, and is only rough.", "Coordinates of k are in the reciprocal axes of the conventional cell."], "structure": {"cell": {"a": 12.944, "b": 3.736, "c": 18.442, "beta": 134.95}, "sites": [["C", "4e", 0.1022, 0.1303, 0.1595], ["C", "4e", 0.1117, 0.0405, 0.2371], ["C", "4e", 0.2205, 0.2199, 0.6828], ["C", "4e", 0.2426, 0.1064, 0.3373], ["C", "4e", 0.3536, 0.154, 0.7841], ["C", "4e", 0.3621, 0.245, 0.8619], ["H", "4e", 0.002, 0.0826, 0.0802], ["H", "4e", 0.0202, 0.5796, 0.7195], ["H", "4e", 0.4631, 0.1998, 0.9411], ["H", "4e", 0.4516, 0.6356, 0.2523], ["H", "4e", 0.4467, 0.0798, 0.1221], ["N", "4e", 0.4729, 0.0214, 0.8066], ["Cl", "4e", 0.2043, 0.1038, 0.5839], ["Cl", "4e", 0.2573, -0.0015, 0.4363]], "relaxed_in": "r²SCAN+rVV10", "starting_structure": "a measured one from the Crystallography Open Database"}, "values": {"band_gap_eV": 4.46, "gap_type": "indirect", "valence_top_at": "near k = (0, 0.23, 0)", "conduction_bottom_at": "zone-boundary point k = (0.5, 0.5, −1)", "least_direct_gap_eV": 4.54, "least_direct_gap_at": "near k = (0.25, 0.43, 0.05)", "band_gap_with_spin_orbit_eV": 4.46}, "ground_state": {"method": "r²SCAN+rVV10", "program": "dft", "energy_above_hull_meV_per_atom": 274, "band_gap_eV": 3.66, "magnetic_order": "none"}, "notes_on_the_results": {"notes": ["Spin–orbit coupling doesn't change the gap in r²SCAN on this structure, and so is taken not to change HSE06's."]}, "run_times": {"this_property": ["HSE06 single point with band energies (56 atoms, 10 k-points, bands at 8 k-points): 56 s on 16 vCPUs (Intel Xeon).", "r²SCAN single point, 2 runs (56 atoms): 6 s (20 k-points) and 8 s (56 k-points) on 16 vCPUs (AMD EPYC).", "r²SCAN single point with band energies, 3 runs (56 atoms, 20 k-points): from 10 s (bands at 15 k-points) to 22 s (bands at 39 k-points) on 16 vCPUs, summing to 49 s.", "r²SCAN+SOC single point with band energies (56 atoms, 20 k-points, with a search for the band edges over many further k-points): 35 s on 16 vCPUs (Intel Xeon).", "Together these used 41 vCPU-minutes.", "Of these, the runs added for a study of the band edges with spin–orbit coupling (methods run: r²SCAN, r²SCAN+SOC) used 26 vCPU-minutes.", "A calculation may also rest on runs that weren't added for it."]}}